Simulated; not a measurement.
{"formula": "K2Ni2CoO6", "space_group": "C2/m", "property": "magnetic ground state among collinear orders", "method": {"name": "r²SCAN+U (U = 2.4 eV on Ni and 2.3 eV on Co)", "program": "dft", "known_error": "On oxides and halides with a U in our tests, it told rightly whether a magnet has a net moment or is an antiferromagnet in 158 of 184, missed measured ordered moments by 0.3 μB on average, and gave an order to 10 of 11 that really have none. Its competing phases and elements may have used any of our builds. Put on one zero, their energies agreed within 0.13 meV per atom in nine of ten, but about one magnetic run in fifty ended in another state."}, "notes": ["The moments are spins alone, and a site's is that within a sphere whose radius is about 0.4 of its atom's shortest bond.", "A label such as O1 counts that element's sites, in the structure's order.", "In our tests on oxides, the gap in r²SCAN with a U missed measured ones by 0.5 eV on average, and was about as often too wide as too narrow."], "caution": "Some of these results are doubtful; see the notes after them.", "structure": {"cell": {"a": 5.207, "b": 8.456, "c": 6.361, "beta": 107.55}, "sites": [["K", "4g", 0, 0.1737, 0], ["Ni", "4h", 0, 0.3331, 0.5], ["Co", "2c", 0, 0, 0.5], ["O", "4i", 0.2716, 0, 0.345], ["O", "8j", 0.2049, 0.164, 0.6643]], "relaxed_in": "r²SCAN+U (U = 2.4 eV on Ni and 2.3 eV on Co)", "starting_structure": "a guess, made by putting other elements into a known structure and scaling its cell"}, "values": {"magnetic_order": "antiferromagnetic", "kind_of_order_is_decided_in_this_method": true, "net_moment_μB_per_formula_unit": 0.0, "site_moments_μB": {"Ni": [0.99, -0.99], "Co": [0.96, -0.96], "O1": [0.12, -0.12], "O2": [0.14, -0.14]}, "list_of_orders": [{"order": "the ground state's order (spins opposed in all of the Co–Ni pairs at 2.82 Å, none of the Ni–Ni pairs at 2.84 Å, all at 2.96 Å, none at 6.27 Å and all at 6.37 Å)", "energy_meV_per_magnetic_atom": -29}, {"order": "spins opposed in all of the Co–Ni pairs at 2.82 Å, none of the Ni–Ni pairs at 2.84 Å, all at 2.96 Å, all at 6.27 Å and none at 6.37 Å", "energy_meV_per_magnetic_atom": -29}, {"order": "spins opposed in all of the Co–Ni pairs at 2.82 Å, all of the Ni–Ni pairs at 2.84 Å, half at 2.96 Å, half at 6.27 Å and none at 6.37 Å", "energy_meV_per_magnetic_atom": -26}, {"order": "Co opposed to Ni (spins opposed in all of the Co–Ni pairs at 2.82 Å, none of the Ni–Ni pairs at 2.84 Å, none at 2.96 Å, none at 6.27 Å and none at 6.37 Å)", "energy_meV_per_magnetic_atom": -21}, {"order": "parallel spins", "energy_meV_per_magnetic_atom": 0}]}, "ground_state": {"method": "r²SCAN+U", "program": "dft", "energy_above_hull_meV_per_atom": 50}, "notes_on_the_results": {"notes": ["By their coarse meshes of k-points, the list's energies can be several meV off.", "Spins are opposed in all of the Co–Ni pairs at 2.82 Å and in none of the Ni–Ni pairs at 2.82 Å.", "This is the lowest state found from 24 collinear starts. The list's distances and energies, per Ni or Co atom, are from rougher runs with fewer k-points, on the structure relaxed from parallel spins. With the two compared states relaxed and with the full k-points, this state lies 31 meV per Ni or Co atom below parallel spins. The list leaves out further states, from −26 up.", "The electrons with a U may settle in several states, and this is the lowest that a search found in this cell. A run that starts from free atoms' orbitals, with high parallel spins, ends instead in another insulating state with moments of 2.4 μB. That lies 74 meV per atom above the lowest state that a search of the orbitals finds, with both on a starting guess that a learned potential had relaxed and DFT hadn't."]}}